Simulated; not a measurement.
{"formula": "Na2Pd3In", "space_group": "R-3m", "property": "relaxed structure and formation energy", "method": {"name": "r²SCAN", "program": "dft", "known_error": "On alloys and other crystals with few anions or none in our tests, it missed measured formation enthalpies by 0.05 eV per atom and volumes by 1.5% on average. Its competing phases and elements may have used any of our builds. Put on one zero, their energies agreed within 0.13 meV per atom in nine of ten, but about one magnetic run in fifty ended in another state."}, "notes": ["A learned potential took the relaxation's first steps, and DFT finished it. No distortion of lower symmetry was looked for, except any that an order of spins or orbitals brings, so the crystal may be unstable against one.", "The hull is built from a list of measured and predicted phases of these elements, in the same method. Most of those were relaxed by a learned potential and then loosely by DFT, which in a few left the potential's cell as it was.", "In our tests the cohesive energies of 22 transition metals missed by 0.4 eV per atom on average, and a compound carries its elements' errors in proportion.", "The states at the Fermi level are averaged over about 0.1 eV.", "The formation energy is relative to bcc Na, fcc Pd (ferromagnetic in r²SCAN, unlike the real metal; the moments lower that metal by about 10 meV per Pd atom) and tetragonal In."], "structure": {"cell": {"a": 5.546, "c": 12.959}, "sites": [["Na", "6c", 0, 0, 0.3803], ["Pd", "9d", 0.5, 0, 0.5], ["In", "3a", 0, 0, 0]], "relaxed_in": "r²SCAN", "before_relaxation": {"source": "a calculated one from the Alexandria database", "space_group": "R-3m", "cell": {"a": 5.606, "c": 13.105}, "sites": [["Na", "6c", 0, 0, 0.3804], ["Pd", "9d", 0.5, 0, 0.5], ["In", "3a", 0, 0, 0]]}}, "values": {"formation_energy_eV_per_atom": -0.373, "energy_above_hull_meV_per_atom": 23, "cohesive_energy_eV_per_atom": 3.18, "band_gap_eV": 0.0, "states_at_fermi_level_per_eV_per_atom": 0.34, "unenhanced_sommerfeld_coefficient_mJ_per_K2_per_mol_of_atoms": 0.81, "density_g_per_cm3": 6.93, "volume_Å3_per_atom": 19.18, "magnetic_order": "none", "dimensions_of_bonding": 3, "is_polar": false, "nearest_neighbours_Å": {"Pd–In": 2.69, "Na–Na": 3.1}, "neighbours": {"Na": "4 Na (1 at 3.10 and 3 at 3.43 Å), 9 Pd (6 at 3.18 and 3 at 3.20 Å) and 3 In at 3.26 Å", "Pd": "2 In at 2.69 Å, 4 Pd at 2.77 Å and 6 Na (4 at 3.18 and 2 at 3.20 Å) [icosahedron]", "In": "6 Pd at 2.69 Å and 6 Na at 3.26 Å [icosahedron]"}, "lowest_mixture_of_other_formulas": [{"formula": "Pd3In", "space_group": "I4/mmm", "share_of_atoms": 0.667, "formation_energy_eV_per_atom": -0.503, "structure_is_from": "the Materials Project"}, {"formula": "Na", "share_of_atoms": 0.333}], "energy_above_that_mixture_meV_per_atom": -38}, "notes_on_the_results": {"notes": ["The crystal lies 23 meV per atom above another structure of this formula, one from our own calculations in space group P4_332. That structure has a formation energy of −0.397 eV per atom and 19.1 Å³ per atom, and is listed with 24 atoms in its primitive cell. On its own mesh of k-points, that structure's gap is zero in r²SCAN.", "The relaxed crystal is itself among the listed phases, one from Alexandria.", "No lower state came from starting with parallel spins."]}, "run_times": {"relaxation_and_ground_state": ["The learned potential PET-MAD, first guess at the structure, which DFT may not use (6 atoms): 11 s on 4 vCPUs (AMD EPYC).", "r²SCAN single point, 5 runs (6 atoms): from 3 s (7×7×7 k-mesh, light settings) to 11 s (7×7×7 k-mesh, spin-polarised, light settings) on 4 vCPUs, summing to 30 s.", "r²SCAN relaxation (6 atoms, 7×7×7 k-mesh, 6 steps): 10 s on 4 vCPUs (Intel Xeon 6975P-C).", "r²SCAN single point with band energies (6 atoms, 432 k-points, bands at 189 k-points): 17 s on 4 vCPUs (Intel Xeon 6975P-C).", "Together these used 4.5 vCPU-minutes."]}}